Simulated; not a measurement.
{"formula": "Hf3Fe4As4", "space_group": "Pm", "property": "relaxed structure and formation energy", "method": {"name": "r²SCAN", "program": "dft", "known_error": "On magnetic metals in our tests, it missed measured formation enthalpies by 0.08 eV per atom and volumes by 2% on average. Its competing phases and elements may have used any of our builds. Put on one zero, their energies agreed within 0.13 meV per atom in nine of ten, but about one magnetic run in fifty ended in another state."}, "notes": ["A learned potential took the relaxation's first steps, and DFT finished it. No distortion of lower symmetry was looked for, except any that an order of spins or orbitals brings, so the crystal may be unstable against one.", "The values with spin–orbit coupling rest on a further run, with no atom moved and the spins started along c. All the others leave it out.", "The hull is built from a list of measured and predicted phases of these elements, in the same method. Most of those were relaxed by a learned potential and then loosely by DFT, which in a few left the potential's cell as it was.", "In our tests the cohesive energies of 22 transition metals missed by 0.4 eV per atom on average, and a compound carries its elements' errors in proportion.", "The states at the Fermi level are averaged over about 0.1 eV.", "A label such as Hf1 counts that element's sites, in the structure's order.", "Our list of phases has no other structure of this formula, so none was compared.", "r²SCAN puts the magnetic metals Cr, Fe and Co too low in energy beside many of their compounds, so one that has been made can seem unstable, most of all where that element is among its competing phases. In our tests, the formation energies of CoSb, Co₂P, Zr₂Co, HfCo₂, FeGe, FeSi and Cr₃Si lay about 0.1 to 0.2 eV per atom above measured ones, but those of Pt's alloys with Cr or Fe (CrPt₃, FePt, FePt₃ and Fe₃Pt) lay about as far below.", "r²SCAN can give a metal moments that are too large, or that the real one lacks, and can choose the wrong order."], "values": {"formation_energy_eV_per_atom": -0.581, "energy_above_hull_meV_per_atom": 73, "cohesive_energy_eV_per_atom": 5.06, "band_gap_eV": 0.0, "states_at_fermi_level_per_eV_per_atom": 0.27, "unenhanced_sommerfeld_coefficient_mJ_per_K2_per_mol_of_atoms": 0.63, "density_g_per_cm3": 9.7, "volume_Å3_per_atom": 16.48, "magnetic_order": "antiferromagnetic", "kind_of_order_is_decided_in_this_method": true, "net_moment_μB_per_formula_unit": 0.0, "formation_energy_with_spin_orbit_eV_per_atom": -0.581, "band_gap_with_spin_orbit_eV": 0.0, "states_at_fermi_level_with_spin_orbit_per_eV_per_atom": 0.27, "dimensions_of_bonding": 3, "is_polar": true, "nearest_neighbours_Å": {"Fe–As": 2.43, "Hf–As": 2.61}, "neighbours": {"Hf1": "5 As (1 at 2.61, 2 at 2.68 and 2 at 2.69 Å), 6 Fe at 2.95 to 3.36 Å and 4 Hf (1 at 3.40, 1 at 3.52 and 2 at 3.68 Å)", "Hf2": "5 As (2 at 2.72, 2 at 2.76 and 1 at 2.81 Å), 6 Fe at 2.89 to 3.23 Å and 4 Hf (2 at 3.27, 1 at 3.40 and 1 at 3.52 Å)", "Hf3": "5 As (2 at 2.73, 1 at 2.75 and 2 at 2.76 Å), 6 Fe at 2.86 to 3.15 Å and 2 Hf at 3.27 Å", "Fe1": "4 As (1 at 2.45, 2 at 2.47 and 1 at 2.54 Å), 2 Fe at 2.50 Å and 4 Hf (2 at 2.90, 1 at 2.95 and 1 at 3.36 Å) [FeAs₄ tetrahedron, angles 96 to 121°]", "Fe2": "4 As (1 at 2.43, 1 at 2.45 and 2 at 2.47 Å), 2 Fe at 2.63 Å and 4 Hf (1 at 2.95, 2 at 2.97 and 1 at 3.23 Å)", "Fe3 and Fe4": "4 As at 2.47 to 2.63 Å, 2 Fe at 2.50 to 2.63 Å and 5 Hf at 2.86 to 3.15 Å", "As1": "4 Fe (2 at 2.45 and 2 at 2.47 Å) and 3 Hf (2 at 2.73 and 1 at 2.81 Å)", "As2": "4 Fe (1 at 2.43, 2 at 2.51 and 1 at 2.54 Å) and 3 Hf (1 at 2.61 and 2 at 2.76 Å)", "As3": "4 Fe (2 at 2.47, 1 at 2.52 and 1 at 2.63 Å) and 4 Hf (2 at 2.68 and 2 at 2.76 Å)", "As4": "4 Fe (2 at 2.47, 1 at 2.52 and 1 at 2.57 Å) and 5 Hf (2 at 2.69, 2 at 2.72 and 1 at 2.75 Å)"}, "lowest_mixture_of_other_formulas": [{"formula": "HfAs", "space_group": "P6_3/mmc", "share_of_atoms": 0.416, "formation_energy_eV_per_atom": -1.151, "structure_is_from": "the Materials Project"}, {"formula": "Fe14As", "space_group": "P-1", "share_of_atoms": 0.39, "formation_energy_eV_per_atom": -0.029, "structure_is_from": "our own calculations"}, {"formula": "HfAs2", "space_group": "Pnma", "share_of_atoms": 0.195, "formation_energy_eV_per_atom": -0.842, "structure_is_from": "the Materials Project"}], "energy_above_that_mixture_meV_per_atom": 73}, "structure": {"cell": {"a": 6.488, "b": 3.683, "c": 7.586, "beta": 89.62}, "sites": [["Hf", "1a", 0, 0, 0], ["Hf", "1a", 0.4916, 0, 0.8425], ["Hf", "1b", 0.5882, 0.5, 0.4961], ["Fe", "1a", 0.4415, 0, 0.229], ["Fe", "1a", 0.9173, 0, 0.6184], ["Fe", "1b", 0.1797, 0.5, 0.7218], ["Fe", "1b", 0.6716, 0.5, 0.1248], ["As", "1a", 0.2787, 0, 0.5209], ["As", "1a", 0.8203, 0, 0.3094], ["As", "1b", 0.2921, 0.5, 0.0542], ["As", "1b", 0.7972, 0.5, 0.81]], "relaxed_in": "r²SCAN", "before_relaxation": {"source": "a calculated one from the Open Quantum Materials Database", "space_group": "Pm", "cell": {"a": 6.453, "b": 3.725, "c": 7.443, "beta": 90.16}, "sites": [["Hf", "1a", 0, 0, 0], ["Hf", "1a", 0.4882, 0, 0.8472], ["Hf", "1b", 0.5694, 0.5, 0.4917], ["Fe", "1a", 0.4329, 0, 0.2242], ["Fe", "1a", 0.9062, 0, 0.6229], ["Fe", "1b", 0.1746, 0.5, 0.7245], ["Fe", "1b", 0.664, 0.5, 0.1218], ["As", "1a", 0.2595, 0, 0.5181], ["As", "1a", 0.8076, 0, 0.3101], ["As", "1b", 0.2859, 0.5, 0.0626], ["As", "1b", 0.7926, 0.5, 0.8063]]}}, "notes_on_the_results": {"notes": ["Through its 5 As, Hf1 shares edges with 4 Hf and 6 Fe, and corners with 8 Hf (Hf–As–Hf 134 to 141°) and 8 Fe. Through its 5 As, Hf2 shares edges with 6 Hf and 6 Fe, and corners with 4 Hf (Hf–As–Hf 134 to 141°) and 8 Fe. Through its 5 As, Hf3 shares edges with 4 Hf and 6 Fe, and corners with 4 Hf (Hf–As–Hf 134 to 135°) and 8 Fe. Through its 4 As, Fe1 shares edges with 4 Hf and 2 Fe, and corners with 6 Hf and 8 Fe (Fe–As–Fe 96 to 133°). Through its 4 As, Fe2 shares edges with 4 Hf and 2 Fe, and corners with 8 Hf and 8 Fe (Fe–As–Fe 96 to 133°). Through their 4 As, Fe3 and Fe4 each share edges with 5 Hf and 2 Fe, and corners with 5 Hf and 8 Fe (Fe–As–Fe 94 to 132°).", "The formation energy is relative to hcp Hf, ferromagnetic bcc Fe and black As (not its usual form).", "It has no gap, as the valence and conduction bands overlap, by at least 0.21 eV.", "With spin–orbit coupling it has no gap, as the valence and conduction bands overlap by at least 0.19 eV. Without it there is none, as they overlap by at least 0.21 eV. The two overlaps come from different k-points, so a change in them needn't all be the coupling's."]}, "run_times": {"relaxation_and_ground_state": ["The learned potential PET-OMat, first guess at the structure, which DFT may not use (11 atoms): 14 s on 4 vCPUs (AMD EPYC).", "r²SCAN single point, 2 runs (11 atoms): 23 s (168 k-points, light settings) and 40 s (54 k-points, spin-polarised) on 4 vCPUs (Intel Xeon).", "r²SCAN single point, 42 runs (spin-polarised): from 12 s (11 atoms, 168 k-points, light settings) to 72 s (22 atoms, 96 k-points, light settings) on 16 vCPUs, summing to 24 min.", "r²SCAN relaxation, 5 runs (spin-polarised): from 47 s (11 atoms, 216 k-points, 7 steps) to 3.1 min (22 atoms, 100 k-points, 6 steps) on 16 vCPUs (AMD EPYC), summing to 7.0 min.", "r²SCAN single point with band energies, 3 runs (22 atoms, 256 k-points, spin-polarised): from 2.0 min (bands at 37 k-points) to 4.0 min (bands at 190 k-points) on 16 vCPUs, summing to 7.9 min.", "r²SCAN single point with density of states (22 atoms, 70 k-points, 560-point k-mesh for the density of states, spin-polarised): 1.9 min on 16 vCPUs (AMD EPYC).", "r²SCAN+SOC single point with density of states (22 atoms, 70 k-points, 560-point k-mesh for the density of states): 16 min on 16 vCPUs (Intel Xeon).", "r²SCAN+SOC single point with band energies (22 atoms, 70 k-points, bands at 15 k-points): 3.1 min on 16 vCPUs (AMD EPYC).", "Together these used 16 vCPU-hours."]}}